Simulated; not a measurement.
{"formula": "Ca3Sb2", "space_group": "Pnma", "property": "electronic permittivity and Born charges", "method": {"name": "HSE06 perturbation theory, with the ions held, on the structure from r²SCAN+rVV10", "program": "dft", "known_error": "In our tests of HSE06 on 19 crystals without moments, the electronic permittivity was typically 2% from the measured one, and at worst 35% too low."}, "notes": ["The indices and the reflectance, at normal incidence, hold well below the gap and above the vibrations, and the polarisability is by Clausius and Mossotti's relation. A single permittivity is a mean over directions, and the single index and the reflectance follow from the mean electronic permittivity. The principal indices are listed lowest first, and the birefringence is their spread.", "Tensors have x along a and y in the plane of a and b, and a Born tensor is that of the atom at its site's listed position, with a row for each direction of the field. An element's sites are numbered in the structure's order.", "The structure's stability wasn't tested in HSE06.", "The values leave out spin–orbit coupling.", "The remaining notes are on the crystal's structure and ground state.", "Without spin–orbit coupling, a narrow gap in r²SCAN+rVV10 of a compound of Sb, Te, Hg or Tl can be too wide as well as too narrow.", "With spin–orbit coupling a gap in r²SCAN+rVV10 is usually too narrow, so it needn't be nearer the real one than the gap without."], "caution": "Some of these results are doubtful; see the notes after them.", "structure": {"cell": {"a": 8.032, "b": 4.617, "c": 17.163}, "sites": [["Ca", "4c", 0.016, 0.25, 0.1078], ["Ca", "4c", 0.1412, 0.25, 0.7192], ["Ca", "4c", 0.3643, 0.25, 0.9371], ["Sb", "4c", 0.1516, 0.25, 0.3011], ["Sb", "4c", 0.2673, 0.25, 0.5458]], "relaxed_in": "r²SCAN+rVV10", "starting_structure": "a guess, made by putting other elements into another crystal's structure, and relaxing or resizing it with learned potentials"}, "values": {"electronic_permittivity": 8.64, "refractive_index": 2.94, "principal_refractive_indices": [2.903, 2.93, 2.983], "birefringence": 0.08, "reflectance_below_the_gap": 0.242, "electronic_polarisability_Å3_per_formula_unit": 27.3, "electronic_permittivity_tensor": [[8.59, 0, 0], [0, 8.43, 0], [0, 0, 8.9]], "born_charges_e": [{"site": "Ca1", "mean": 2.0, "tensor": [[2.22, 0, 0.17], [0, 1.44, 0], [0.12, 0, 2.33]]}, {"site": "Ca2", "mean": 2.14, "tensor": [[2.12, 0, 0.07], [0, 2.53, 0], [0.3, 0, 1.78]]}, {"site": "Ca3", "mean": 2.2, "tensor": [[1.87, 0, -0.15], [0, 2.5, 0], [-0.3, 0, 2.22]]}, {"site": "Sb1", "mean": -3.26, "tensor": [[-2.93, 0, 0.01], [0, -3.7, 0], [-0.11, 0, -3.15]]}, {"site": "Sb2", "mean": -3.08, "tensor": [[-3.28, 0, 0.13], [0, -2.77, 0], [-0.19, 0, -3.18]]}]}, "ground_state": {"method": "r²SCAN+rVV10", "program": "dft", "energy_above_hull_meV_per_atom": 3, "magnetic_order": "none"}, "notes_on_the_results": {"notes": ["Those differ slightly, which adds to the error of any difference between the runs, and can by itself fail a check.", "The field's k-mesh was a little too coarse. So HSE06's response is corrected by two thirds of the change that r²SCAN shows from that mesh to a converged one, since HSE06's electronic permittivity changed by about that share in our tests. Uncorrected, the mean electronic permittivity is 8.35.", "Where the gap without exact exchange is narrow or closed, as it is here, HSE06's electronic permittivity can be far off."]}, "run_times": {"this_property": ["HSE06 single point (20 atoms, 12 k-points): 45 s on 16 vCPUs (Intel Xeon).", "HSE06 DFPT permittivity and Born charges with their ground state (20 atoms, 12 k-points): 38 min on 32 vCPUs (Intel Xeon).", "r²SCAN DFPT permittivity and Born charges with their ground state (20 atoms, 12 k-points): 3.7 min on 16 vCPUs (Intel Xeon).", "r²SCAN DFPT permittivity and Born charges with their ground state (20 atoms, 48 k-points, 135-point k-mesh for the density and further k-points of its own for the field's response): 7.3 min on 16 vCPUs (Intel Xeon).", "Together these used 23 vCPU-hours."]}}